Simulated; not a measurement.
{"formula": "MoMnRh14", "space_group": "P4/mmm", "property": "magnetic ground state among collinear orders", "method": {"name": "r²SCAN", "program": "dft", "known_error": "On metals of V to Ni other than oxides and halides in our tests, it told rightly whether a magnet has a net moment or is an antiferromagnet in 82 of 96, made strong magnets' net moments 14% too large on average, and gave moments to 13 of 22 that have no magnetic order. Its competing phases and elements may have used any of our builds. Put on one zero, their energies agreed within 0.13 meV per atom in nine of ten, but about one magnetic run in fifty ended in another state."}, "notes": ["The moments are spins alone, and a site's is that within a sphere whose radius is about 0.4 of its atom's shortest bond.", "Plain r²SCAN's moments in the antiferromagnetic metals that we tested were about right where the measured ones are large, but 1 to 2 μB too high where those are about 2 μB or less. Plain r²SCAN also gives moments, small or large, to many metals that have no magnetic order."], "caution": "Some of these results are doubtful; see the notes after them.", "values": {"magnetic_order": "antiferromagnetic", "kind_of_order_is_decided_in_this_method": true, "net_moment_μB_per_formula_unit": 0.0, "site_moments_μB": {"Mn": [3.78, -3.78]}, "list_of_orders": [{"order": "the ground state's order (spins opposed in all of the Mn–Mn pairs at 5.39 Å and all at 7.61 Å)", "energy_meV_per_magnetic_atom": -16.4}, {"order": "spins opposed in half of the Mn–Mn pairs at 5.39 Å and none at 7.61 Å", "energy_meV_per_magnetic_atom": -8.3}, {"order": "spins opposed in none of the Mn–Mn pairs at 5.39 Å and all at 7.61 Å", "energy_meV_per_magnetic_atom": -4.3}, {"order": "spins opposed in all of the Mn–Mn pairs at 5.39 Å and none at 7.61 Å", "energy_meV_per_magnetic_atom": -1.1}, {"order": "parallel spins on Mn with Rh1 opposed", "energy_meV_per_magnetic_atom": 0}]}, "structure": {"cell": {"a": 5.393, "c": 7.6}, "sites": [["Mo", "1a", 0, 0, 0], ["Mn", "1c", 0.5, 0.5, 0], ["Rh", "1b", 0, 0, 0.5], ["Rh", "1d", 0.5, 0.5, 0.5], ["Rh", "2e", 0, 0.5, 0.5], ["Rh", "2f", 0, 0.5, 0], ["Rh", "8r", 0.2489, 0.2489, 0.2487]], "relaxed_in": "r²SCAN", "starting_structure": "a calculated one from the Alexandria database"}, "ground_state": {"method": "r²SCAN", "program": "dft", "energy_above_hull_meV_per_atom": 32}, "notes_on_the_results": {"notes": ["By their coarse meshes of k-points, the list's energies can be several meV off.", "Spins are opposed in all of the Mn–Mn pairs at 5.39 Å and in all at 7.60 Å. The spins form alternating (111) layers, 3.4 Å apart.", "This is the lowest state found from seven collinear starts. The list's distances and energies, per Mn, are from rougher runs with fewer k-points, on the structure relaxed from parallel spins. With the two compared states relaxed and with the full k-points, this state lies 17.4 meV per Mn below the state whose large Mn spins are parallel. The list leaves out further states, from +7.0 up."]}}